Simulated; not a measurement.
{"formula": "La2ZrO5", "space_group": "Pnma", "property": "dielectric response", "method": {"name": "r²SCAN perturbation theory, at 0 K", "program": "dft", "known_error": "In our tests against measurements, in r²SCAN, electronic permittivities under 5, in transition metals' compounds, were typically 10% off (4 crystals), and static ones from 20 to 40 were 16% off (20, mostly measured at room temperature)."}, "notes": ["The indices and the reflectance, at normal incidence, hold well below the gap and above the vibrations, and the polarisability is by Clausius and Mossotti's relation. A single permittivity is a mean over directions, and the single index and the reflectance follow from the mean electronic permittivity. The principal indices are listed lowest first, and the birefringence is their spread.", "Tensors have x along a and y in the plane of a and b, and a Born tensor is that of the atom at its site's listed position, with a row for each direction of the field. An element's sites are numbered in the structure's order.", "The listed frequencies are harmonic, at Γ and transverse, with each degenerate set given once. Stability away from Γ wasn't calculated.", "The remaining notes are on the crystal's structure and ground state.", "The gap in r²SCAN is typically 20 to 30% too narrow, by our tests."], "values": {"static_permittivity": 24.6, "electronic_permittivity": 4.25, "ionic_permittivity": 20.4, "refractive_index": 2.06, "principal_refractive_indices": [2.051, 2.056, 2.075], "birefringence": 0.025, "reflectance_below_the_gap": 0.12, "electronic_polarisability_Å3_per_formula_unit": 15.5, "static_permittivity_tensor": [[30.4, 0, 0], [0, 20.1, 0], [0, 0, 23.4]], "electronic_permittivity_tensor": [[4.23, 0, 0], [0, 4.31, 0], [0, 0, 4.2]], "born_charges_e": [{"site": "La1", "mean": 4.1, "tensor": [[3.84, 0, 0.27], [0, 4.47, 0], [0.2, 0, 3.98]]}, {"site": "La2", "mean": 4.21, "tensor": [[4.08, 0, -0.65], [0, 4.21, 0], [-0.71, 0, 4.33]]}, {"site": "Zr", "mean": 5.18, "tensor": [[5.5, 0, 0.24], [0, 5.12, 0], [0.22, 0, 4.93]]}, {"site": "O1", "mean": -2.56, "tensor": [[-2.44, 0, 0.94], [0, -2.2, 0], [0.9, 0, -3.04]]}, {"site": "O2", "mean": -2.74, "tensor": [[-2.97, 0, -0.35], [0, -2.6, 0], [-0.55, 0, -2.64]]}, {"site": "O3", "mean": -2.8, "tensor": [[-3.15, 0, -0.16], [0, -2.43, 0], [-0.04, 0, -2.82]]}, {"site": "O4", "mean": -2.67, "tensor": [[-1.82, 0, -0.3], [0, -4.22, 0], [-0.32, 0, -1.96]]}, {"site": "O5", "mean": -2.72, "tensor": [[-3.04, 0, 0.77], [0, -2.34, 0], [0.62, 0, -2.79]]}], "infrared_active_frequencies_cm-1": [63, 74, 92, 99, 107, 109, 115, 122, 125, 137, 154, 196, 209, 220, 240, 269, 283, 293, 295, 296, 308, 319, 326, 335, 343, 374, 404, 406, 420, 431, 496, 507, 522, 582, 587, 611, 635], "permittivity_that_each_adds": [0.06, 0.0, 0.06, 0.82, 1.27, 1.9, 0.73, 2.76, 0.32, 0.22, 1.52, 0.34, 0.01, 0.0, 1.8, 1.07, 1.59, 0.4, 2.29, 0.03, 0.04, 0.17, 0.29, 0.73, 0.75, 0.32, 0.25, 0.05, 0.01, 0.0, 0.0, 0.47, 0.06, 0.02, 0.0, 0.02, 0.0], "other_optical_frequencies_cm-1": [57, 57, 59, 66, 66, 67, 75, 96, 111, 116, 118, 121, 126, 140, 143, 155, 160, 166, 169, 171, 203, 223, 227, 230, 232, 239, 269, 273, 274, 278, 278, 289, 297, 298, 311, 316, 343, 346, 368, 369, 370, 391, 399, 399, 420, 439, 445, 445, 507, 550, 550, 591, 603, 603, 651, 657], "highest_polar_longitudinal_frequency_cm-1": 666}, "structure": {"cell": {"a": 7.765, "b": 3.907, "c": 16.525}, "sites": [["La", "4c", 0.1159, 0.25, 0.0832], ["La", "4c", 0.1322, 0.25, 0.7433], ["Zr", "4c", 0.1236, 0.25, 0.4289], ["O", "4c", 0.2882, 0.25, 0.3323], ["O", "4c", 0.3516, 0.25, 0.4986], ["O", "4c", 0.3922, 0.25, 0.6738], ["O", "4c", 0.4059, 0.25, 0.9671], ["O", "4c", 0.413, 0.25, 0.1518]], "relaxed_in": "r²SCAN", "starting_structure": "a calculated one from the Alexandria database"}, "ground_state": {"method": "r²SCAN", "program": "dft", "energy_above_hull_meV_per_atom": 20, "magnetic_order": "none"}, "notes_on_the_results": {"notes": ["Of the 20.4 that the ions add to the mean permittivity, 2.76 comes from the vibration at 122 cm⁻¹ (kinetic energy 47% O, 28% Zr and 26% La), 2.29 from that at 295 cm⁻¹ (54% O, 36% Zr and 10% La) and 1.90 from that at 109 cm⁻¹ (74% La and 19% O). The lowest vibration that adds 0.1 or more is at 99 cm⁻¹ (89% La), and adds 0.82. The polar vibrations' mean frequency, weighted by what each adds and taken over inverse squares, is 156 cm⁻¹.", "The lowest optical vibration's kinetic energy is 91% La, and the highest one's 92% O.", "The structure's symmetry forbids piezoelectricity."]}, "run_times": {"this_property": ["r²SCAN DFPT Γ-point phonons, permittivity and Born charges with their ground state (32 atoms, 16 k-points, further k-points of its own for the field's response): 2.6 min on 16 vCPUs (AMD EPYC)."]}}